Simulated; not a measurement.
{"formula": "CaMnO2", "space_group": "P2_1/m", "property": "magnetic ordering temperature, exchange couplings and magnons", "method": {"name": "r²SCAN+U (U = 1.7 eV on Mn) fit to collinear orders' energies, with a classical Monte Carlo", "program": "The DFT code and UppASD 6.0.2", "known_error": "On oxides and fluorides with a U it was mostly too low, and came within a quarter of the measured ordering temperature for 7 of 9 in our first test but only 1 of 11 in a second, where it gave 0.1 to 2 times the measured one, and it was far too high for a ferromagnetic iodide."}, "notes": ["These values belong to the calculated collinear order, which may well not be the real one, and another order would have others.", "The couplings are from the energies of collinear orders, with the relaxed crystal held. 14 runs were made, in cells of up to 32 atoms. The k-meshes have 24 to 48 points. The order's distortion, which is averaged out of the structure, is left out of these runs too. It lowers the calculated order, so the model can understate that order's stability and its ordering temperature.", "The model leaves out anisotropy, which can hold a collinear order against a small gain.", "The Curie–Weiss temperature is much rougher than an ordering temperature, and can have the wrong sign where couplings compete.", "A coupling's neighbours are the number of such pairs that an atom of its first site has, on average.", "With the same couplings, quantum spins S would have mean-field and Curie–Weiss temperatures (S + 1)/S times as large as these classical ones.", "With a U the couplings and magnons may still be too strong. Classical spins order too low, which can hide that in the temperature.", "An element's sites are numbered as they come in the structure.", "The remaining notes are on the crystal's structure and ground state.", "In our tests on oxides of divalent Mn or Ni, the gap in r²SCAN with a U was mostly too narrow, by up to 1.8 eV.", "r²SCAN+U can choose the wrong magnetic order, or give one to a crystal that really has none."], "caution": "Some of these results are doubtful; see the notes after them.", "values": {"neel_temperature_K": null, "mean_field_temperature_K": null, "curie_weiss_temperature_K": -125, "model_keeps_the_order": false, "magnon_bandwidth_meV": null, "mean_spins_with_what_they_induce_μB": {"Mn1": 5.0, "Mn2": 5.0}, "chief_couplings": [{"pair": "Mn1–Mn1", "distance_Å": 3.16, "neighbours": 2, "spins": "half opposed", "J_meV": -5.17}, {"pair": "Mn1–Mn1", "distance_Å": 3.28, "neighbours": 2, "spins": "opposed", "J_meV": -2.74}, {"pair": "Mn1–Mn2", "distance_Å": 3.21, "neighbours": 2, "spins": "half opposed", "J_meV": -3.33}, {"pair": "Mn1–Mn2", "distance_Å": 3.27, "neighbours": 1, "spins": "parallel", "J_meV": -2.3}, {"pair": "Mn1–Mn2", "distance_Å": 4.63, "neighbours": 2, "spins": "opposed", "J_meV": -5.41}, {"pair": "Mn1–Mn2", "distance_Å": 5.67, "neighbours": 1, "spins": "parallel", "J_meV": -0.35}, {"pair": "Mn2–Mn2", "distance_Å": 3.28, "neighbours": 2, "spins": "opposed", "J_meV": -2.52}, {"pair": "Mn2–Mn2", "distance_Å": 3.28, "neighbours": 2, "spins": "half opposed", "J_meV": -1.7}]}, "structure": {"cell": {"a": 7.972, "b": 3.284, "c": 8.003, "beta": 109.94}, "sites": [["Ca", "2e", 0.0648, 0.25, 0.1868], ["Ca", "2e", 0.8017, 0.25, 0.4297], ["Mn", "2e", 0.3197, 0.25, 0.9443], ["Mn", "2e", 0.5633, 0.25, 0.6886], ["O", "2e", 0.0678, 0.25, 0.6932], ["O", "2e", 0.3255, 0.25, 0.4388], ["O", "2e", 0.5536, 0.25, 0.1794], ["O", "2e", 0.8005, 0.25, 0.936]], "relaxed_in": "r²SCAN+U (U = 1.7 eV on Mn)", "starting_structure": "a calculated one from the Materials Project"}, "ground_state": {"method": "r²SCAN+U", "program": "dft", "energy_above_hull_meV_per_atom": 23, "magnetic_order": "antiferromagnetic"}, "notes_on_the_results": {"notes": ["They are fitted to E = −Σ J e·e over pairs of unit vectors, so a positive J favours parallel spins. There are 8 couplings, out to 5.7 Å, which take in those of longer bonds. The fit has no separate term for 4 bonds within that reach, the shortest at 5.60 Å, so their couplings are either missing or taken in by others. The model lacks a coupling between spins two steps apart along a row of neighbours, at 6.6 Å, which no order in a merely doubled cell can show. The fit misses the energies by 0.09 meV per spin, where those energies span 23 meV per spin.", "All of one atom's couplings add up to: Mn1 +13.6, Mn2 +13.2 meV. In such a sum each counts as positive where it favours this order. In the model, parallel spins lie 23 meV per spin above this order, with the structure held.", "Cooled in UppASD, the model ends in a spiral or canted state, 1.1 meV per spin below this order. That gain is 13.6% of the cooled state's energy. In that state the Mn1–Mn1 pairs at 3.16 Å that are parallel in this order have a mean cosine of −0.22, and the Mn1–Mn2 pairs at 3.21 Å that are parallel in this order have a mean cosine of −0.22.", "In a classical Monte Carlo (UppASD) the cooled state orders at 24 K, against 60 K in mean field. Since that state isn't the collinear order that was calculated, neither of its temperatures is given as a value. In one direction its order has next to no stiffness, since its layers or chains are hardly coupled or since couplings cancel, and a lone layer or chain of such spins never quite orders. So the Monte Carlo's figure is only an estimate: the temperature at which the order spreads across the finite sample that was simulated, or across one of its layers. Whether and where the real crystal orders would depend on its anisotropy and on quantum fluctuations, which are left out.", "The remaining notes are on the crystal's structure and ground state.", "In its magnetic order, a distortion shifts atoms by up to 0.03 Å, which is averaged out in the structure that is given."]}, "run_times": {"this_property": ["r²SCAN+U single point, 10 runs (32 atoms, 24 k-points, spin-polarised): 10 to 26 s each on 16 vCPUs (AMD EPYC), summing to 2.4 min.", "r²SCAN+U single point, 4 runs (16 atoms, 48 k-points, spin-polarised): 18 to 27 s each on 4 vCPUs (AMD EPYC), summing to 90 s.", "UppASD, classical Heisenberg Monte Carlo temperature scan with the model's ground state (8 spins and 40 couplings per cell, supercells of some thousands of spins): 18 s on 16 vCPUs (Intel Xeon).", "Together these used 48 vCPU-minutes."]}}